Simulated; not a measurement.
{"formula": "Ba2TeS", "space_group": "P4/mmm", "property": "refractive index and optical absorption", "method": {"name": "r²SCAN+rVV10 by independent particles, moved to HSE06's gap, without excitons, local fields, phonons or spin–orbit coupling", "program": "dft", "known_error": "In our tests on 54 crystals with direct gaps over 1.2 eV, it missed the refractive index measured below the gap by 3% on average, while Abbe numbers were about a quarter too high, and absorption near the edge was often only half the measured."}, "notes": ["If p, d or f levels of Te form a band edge, spin–orbit coupling mixes them, which can brighten a weak or forbidden transition, though not one that parity forbids, and can shrink the spread between polarisations.", "The onsets share the error of HSE06's gap. In our tests on 150 semiconductors to which it gave 1 to 4 eV, HSE06 missed the measured gap by 0.3 eV on average, and was up to about 1 eV too narrow in ionic ones.", "The remaining notes are on the crystal's structure and ground state.", "The gap in r²SCAN+rVV10 is typically 20 to 30% too narrow, by our tests.", "With spin–orbit coupling a gap in r²SCAN+rVV10 is usually too narrow, so it needn't be nearer the real one than the gap without."], "caution": "Some of these results are doubtful; see the notes after them.", "structure": {"cell": {"a": 4.764, "c": 6.744}, "sites": [["Ba", "1a", 0, 0, 0], ["Ba", "1d", 0.5, 0.5, 0.5], ["Te", "1b", 0, 0, 0.5], ["S", "1c", 0.5, 0.5, 0]], "relaxed_in": "r²SCAN+rVV10", "starting_structure": "a calculated one from the Open Quantum Materials Database"}, "values": {"refractive_index_at_long_wavelengths": 2.23, "electronic_permittivity": 4.97, "refractive_index_at_589_nm": 2.4, "refractive_index_at_589_nm_by_polarisation": {"across c": 2.41, "along c": 2.38}, "birefringence_at_long_wavelengths": 0.011, "birefringence_at_589_nm": 0.025, "abbe_number": null, "onset_of_direct_absorption_at_1_per_μm_eV": 2.76, "onset_above_band_gap_eV": 0.26, "onset_of_direct_absorption_at_10_per_μm_eV": 3.0, "direct_absorption_at_589_nm_per_μm": 0, "efficiency_of_an_ideal_solar_cell_0.5_μm_thick_by_direct_absorption_percent": 9.3}, "ground_state": {"method": "r²SCAN+rVV10", "program": "dft", "energy_above_hull_meV_per_atom": 93, "magnetic_order": "none"}, "notes_on_the_results": {"notes": ["Every transition is moved up by 0.44 eV, which makes the least direct gap 2.50 eV, as in HSE06. That is also its band gap.", "The transition across r²SCAN+rVV10's least direct gap, at Γ, is weak: its Kane energy 2|p|²/m is 0.85 eV, as a mean over polarisations (1.3 across c and 0.00 along c). That is summed over the 2 transitions within about 0.03 eV of the lowest. The first transition at that point whose mean Kane energy is 1 eV or more lies 0.29 eV higher.", "Some polarisation reaches 1 per μm at 2.62 eV, and at 2.84 eV all of them do, a spread of 0.22 eV. By axis, it is first reached at 2.62 eV across c and 2.84 eV along c.", "Up to 9 eV, the mean ε₂, smoothed by 0.1 eV, has a peak of 7.9 at 6.3 eV.", "The mean index rises by 0.1958 from 656 to 486 nm, for an Abbe number of 7.1, which doesn't count, since the crystal absorbs at or near those wavelengths.", "Sunlight (AM1.5G) offers 6.2 mA/cm² above the band gap of 2.50 eV, of which a film 500 nm thick on a mirror, with no reflection at its front, absorbs 4.6. With only the radiative loss of a perfect absorber with that gap, a film's efficiency would be 9.3%.", "Spin–orbit coupling, which is left out, narrows the least direct gap by 0.28 eV, and may move the onsets by as much.", "The remaining notes are on the crystal's structure and ground state.", "Another structure of this formula, one from Alexandria in space group R-3m, lies 62 meV per atom below the crystal."]}, "run_times": {"this_property": ["HSE06 single point (4 atoms, 64 k-points): 7 s on 16 vCPUs (AMD EPYC).", "r²SCAN+rVV10 single point with independent-particle optics (4 atoms, 108 k-points, 58 bands, k·p interpolation between the k-points): 14 s on 4 vCPUs (AMD EPYC).", "r²SCAN+rVV10 single point with independent-particle optics (4 atoms, 108 k-points, 1 k-point for the optics, 20 empty bands): 6 s on 4 vCPUs (AMD EPYC).", "Together these used 3.2 vCPU-minutes."]}}